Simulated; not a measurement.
{"film": "amorphous In–Ga–Zn oxide (In:Ga:Zn = 5:1:3)", "defect": "an oxygen vacancy", "method": "Plane-wave PAW DFT in VASP 6.6.1, with the potentials In_d, Ga_d_GW, Zn, O and H, at 450 eV, in a periodic amorphous cell of about 72 metal atoms, made self-consistent at the one k-point (¼, ¼, ¼). Each run begins with a rough one in PBEsol, which in a charged cell gives a BRMIX warning, as it starts from neutral atoms. Every run is a single point at a structure that r²SCAN relaxed in our DFT code, in a cell that a learned potential had quenched. A defect's structure is a minimum from a search about one site. It needn't be the lowest there, nor its charge the stable one. The cell has one defect for about 100 O, and a uniform background cancels any charge. Its O are matched to the perfect film's by the least movement, which also names any vacant site, and a distance from the defect is from the nearest of that site and its H. r²SCAN and LAK are meta-GGAs, and HSE06 is a screened hybrid. A shift is a core electron's binding energy, as XPS sees it, less its element's mean in the perfect cell. An initial-state shift has no hole, and is that of the depth of r²SCAN's 1s level, for the metals too. A shift with the hole comes from the cost in total energy of taking an electron from one atom's O 1s, In 3d, Ga 2p or Zn 2p shell and out of the cell, while the valence electrons relax, without spin, and the atoms and the other core electrons are held. That cost less the 1s level's depth is set against its mean over eight O, or two atoms of that metal, drawn at random from the perfect cell, and the difference is added to the initial-state shift. A defect's cell is aligned with the perfect one on the levels of the half of the atoms that lie furthest from the defect. The atoms described are any hydroxyl's O, the nearest metal to any H on metal and, where electrons are trapped, the nearby metal or pair of metals whose spheres gain most s electrons in r²SCAN. Beside an H, those must also match the metals that hold the electrons in our DFT code. If that leaves no O or no metal, the most changed one is added, which is that within 4 Å whose 1s level the defect moves most, up or down. In, Ga and Zn count as bonded to O within 2.65, 2.35 and 2.5 Å, and to H within 2.45, 2.2 and 2.25, and H to O within 1.3.", "film's_making": "The film is modelled by 6 cubic, periodic and stoichiometric cells of 168 atoms, with no surface and no hydrogen of their own. A learned potential cooled each from a melt, at 10 K/ps from 1,900 to 700 K, at no pressure. 2 more of this film's cells were dropped for beginning to crystallise. r²SCAN relaxed the cells to zero pressure, though a cube keeps a shear stress of about 1 GPa, and aged them: it put a vacancy (neutral, and +2) or a proton at each O, or a hydride beside each metal atom, relaxed, undid that and relaxed again, and kept any form that was over 0.04 eV lower with no O–O or metal–metal bond. A wider search can still find lower ones. A sputtered or ALD film isn't made so, and its structure may differ.", "known_errors": "An initial-state shift can have the wrong sign beside a defect: in our first 450 or so defects, r²SCAN's hole added 0.4 to 1.0 eV at a hydroxyl, and took 0.3 to 1.0 eV from a metal with trapped electrons, 0.2 ± 0.1 from a hydride's metal and 0.1 ± 0.2 from an O beside a vacancy. Beside a charged defect that was alone, with no free carriers, the shifts would be roughly 0.2 eV higher for each positive charge and lower for each negative one, which can be 100% of them, and that isn't added. The few drawn atoms leave the zero of the shifts with a hole unsure by about 0.04 eV, or 8% of a shift of 0.5 eV. In five defects' cells, a cutoff of 600 eV or four k-points moved r²SCAN's shifts by at most 0.01 eV, or 2% of their mean size. Between gases, such shifts were within about 5% of those of PySCF with all electrons, though each metal had only two or three gases. No larger cell was tried, and no second code has repeated a film.", "lab_check": "Against hydroxyls' measured O 1s shifts in eight crystalline hydroxides and oxyhydroxides, r²SCAN's were 14% (0.16 eV) off on average, mostly too small, which passes our bar of 25%. LAK's and HSE06's were 12% off. In amorphous InGaZnO₄, ZnGa₂O₄ and ZnAl₂O₄, seven separations of O 1s from a metal's line, less the same in that metal's own oxide, were 92% (0.23 eV) off in r²SCAN, which misses that bar, though the sources themselves scatter by 0.1 to 0.3 eV. The shifts of metal–metal bonds in GaSe and InSe had the right sign and were 33% too small, but are too few for a test. No shift at a vacancy or a hydride was checked.", "series": "XPS shifts: oxygen vacancies in amorphous In–Ga–Zn oxide (In:Ga:Zn = 5:1:3)", "cell": {"name": "cell 6, site 78, from a later search", "atoms_with_no_defect": "In40 Ga8 Zn24 O96", "side_Å": 12.89, "film's_density_g/cm³": 6.31}, "charge": "+2", "metals_about_the_vacant_site_in_the_perfect_film": "In2Zn2", "atoms_within_4_Å_of_the_defect_or_described_below,_by_their_numbers_in_this_cell,_xyz_in_Å": "the vacant site: 0.00 0.00 0.00; O 150: 0.63 -1.30 1.17; In 31: -0.24 0.91 1.84; O 117: 0.90 1.36 -1.45; Zn 61: 1.39 -0.49 -1.93; In 11: -0.21 -2.54 -0.25; O 97: -1.73 -1.61 -1.26; O 115: -2.24 0.34 1.47; Zn 54: 2.31 1.54 -0.01; O 160: 1.88 0.94 1.85; Zn 51: -0.75 2.43 -1.20; O 83: 2.81 -0.32 -0.53; O 151: -0.56 2.84 0.71; Zn 67: 2.53 -0.86 1.36; In 34: -3.22 -0.24 -0.39; O 132: -2.49 1.59 -1.54; O 165: 1.28 -2.39 -1.98; O 99: -0.63 -0.57 3.63; In 7: 0.38 -2.34 3.04; O 143: -0.94 -3.45 1.79", "about_this_form": ["A wider search in r²SCAN has since found a lower form at this site and charge.", "The film doesn't go back once this defect is undone, so its changes include a lasting rearrangement."], "atoms": [{"line": "O 1s of atom 165", "is": "the most changed O within 4 Å", "neighbours_(and_how_many_O_each_metal_has)": "Zn at 1.90 Å (4 O), Zn at 2.01 Å (4 O), Zn at 2.03 Å (4 O), In at 2.29 Å (5 O)", "from_the_defect_Å": 3.36, "in_the_perfect_film": "Zn at 1.90 Å (4 O), Zn at 1.94 Å (4 O), Zn at 1.95 Å (4 O), In at 2.64 Å (6 O)", "moved_from_there_Å": 0.34, "initial-state_shift_in_r²SCAN_eV": -0.21, "of_which_the_change_from_the_perfect_film_eV": 0.35, "shift_with_the_hole_eV": {"r²SCAN": -0.27, "LAK": -0.3, "HSE06": -0.3}}, {"line": "In 3d of atom 11", "is": "the most changed metal within 4 Å", "neighbours": "O at 2.04, 2.07, 2.08, 2.29 and 2.35 Å; nearest metal Zn at 3.09 Å", "from_the_defect_Å": 2.56, "in_the_perfect_film": "O at 2.07, 2.14, 2.16, 2.16, 2.18 and 2.64 Å; nearest metal Zn at 2.93 Å", "moved_from_there_Å": 0.53, "initial-state_shift_in_r²SCAN_eV": -0.01, "of_which_the_change_from_the_perfect_film_eV": 0.4, "shift_with_the_hole_eV": {"r²SCAN": -0.07, "LAK": -0.08, "HSE06": -0.05}}], "other_atoms_within_4_Å": {"columns": "the atom (and its neighbours), its distance from the defect in Å, its initial-state shift in r²SCAN, and the change in that from the perfect film, in eV", "rows": ["O 150 (In3Zn) 1.86 0.18 0.29", "In 31 (6 O) 2.07 0.32 0.36", "O 117 (InZn3, was InZn2) 2.19 0.02 0.02", "Zn 61 (4 O) 2.43 -0.16 0.10", "O 97 (In3) 2.68 -0.41 0.17", "O 115 (In3Zn) 2.70 0.37 0.28", "Zn 54 (4 O) 2.78 0.02 -0.02", "O 160 (In2Zn2) 2.80 0.10 0.03", "Zn 51 (4 O) 2.81 -0.22 -0.17", "O 83 (GaZn3) 2.88 -0.24 -0.25", "O 151 (In3Zn) 2.98 0.18 -0.12", "Zn 67 (4 O) 3.00 -0.16 -0.04", "In 34 (6 O) 3.25 -0.01 -0.17", "O 132 (In3Zn) 3.33 0.26 -0.03", "O 99 (In2Zn2) 3.72 0.32 0.19", "In 7 (5 O, was 6 O) 3.86 0.05 0.06", "O 143 (In4, was In3Zn) 4.00 0.06 0.35"]}, "initial-state_shifts_in_r²SCAN_of_the_cell's_95_O": {"mean_change_from_the_perfect_film_of_the_11_within_4_Å_eV": 0.12, "greatest_eV": {"here": 0.65, "at_the_same_sites_in_the_perfect_film": 0.65}, "number_over_+0.8_eV": {"here": 0, "at_the_same_sites_in_the_perfect_film": 0}}, "rough_addition_to_the_shifts_beside_the_defect_if_it_were_alone,_with_no_background_or_free_carriers,_as_a_point_charge_in_the_film's_calculated_static_permittivity_eV": 0.36, "mean_seconds_for_one_hole_on_16_vCPUs,_with_the_last_two_starting_from_r²SCAN's_orbitals": {"the start in PBEsol": 193, "r²SCAN": 343, "LAK": 446, "HSE06": 2520}, "run_times": ["r²SCAN ground state, with core levels and field gradients, in VASP, 2 runs (167 to 168 atoms): 701 to 766 s each on 16 vCPUs (AMD EPYC).", "single points with a core hole in r²SCAN, then LAK, then HSE06, in VASP, 2 runs (167 atoms): 2,692 to 4,315 s each on 16 vCPUs (AMD EPYC).", "LAK ground state, with core levels and field gradients, in VASP (167 atoms): 709 s on 16 vCPUs (Intel Xeon).", "HSE06 ground state, with core levels and field gradients, in VASP (167 atoms): 2,444 s on 16 vCPUs (Intel Xeon)."]}